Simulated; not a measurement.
{"material": "P4/mmm MnAl(001) on Fm-3m Rh₂P(100)", "family": "joints between two conductors", "design": {"substrate": "Rh2P", "film": "MnAl", "fit": 1}, "method": "One abrupt interface between two stoichiometric slabs in vacuum, at 0 K, with the film strained to the substrate. Indices are on the axes of each space group's standard setting. Each crystal was relaxed beforehand in r²SCAN+rVV10 in VASP. The learned potential PET-MAD ranked its faces and endings, and with D3 chose the arrangement, and but for magnetic metals and some other magnets set the film's thinning and inner displacements and each slab's far face, which DFT holds as they are. r²SCAN+rVV10 in our DFT code (PAW, 480 eV, dipole correction) relaxed up to 6 Å on each side of the interface, and the same atoms of each slab alone, for up to three pairs of endings. The values are those of the pair with the highest work of separation less the cost of its two cuts, which is the potential's less what the bare slabs gain in DFT.", "check_against_measurements": {"summary": "The works were compared with published values for 30 pairs. The 6 pairs of solid elements, whose values rest on estimated surface energies, were 0.27 J/m² off (root mean square), but the 24 of a metal on a carbide, nitride or boride, mostly measured as liquid drops and then raised by 28% (the median by which the solid metals' calculated surface energies exceed their liquids' measured surface tensions), were 1.3 J/m² too high on average, and their differences hardly beat predicting none (1.15 against 1.26 J/m²). The work functions of 41 faces, nearly all of elements, were 0.31 eV off, and 0.11 eV too low on average. Works between other compounds, and the distance, are unchecked. About a fifth of the library was added after this comparison: most of its magnets, ordered alloys and semimetals, every crystal of over 24 atoms, and those with Pr, Nd or a noble gas.", "properties": {"work of separation": {"bar": "missed, with an error in a change of 1.18 J/m², against a bar of 0.45 and 1.44 for predicting no change", "least_change_taken_as_resolved": "1.45 J/m²"}, "contact potential": {"bar": "missed, with an error in a change of 0.41 eV, against a bar of 0.30 and 0.82 for predicting no change", "least_change_taken_as_resolved": "0.45 eV"}}}, "warnings": ["r²SCAN often makes a magnetic metal's moments too large, as it may MnAl's.", "Nothing tests how far the two crystals would react in time, or whether this interface could be grown. Other faces, endings or oxygen contents can give very different values."], "substrate": {"formula": "Rh2P", "space_group": "Fm-3m", "lattice_lengths_A": [5.498, 5.498, 5.498], "face": "(100)", "cells_in_the_ending": 1, "outer_planes_before_relaxing": "Rh₂, P at 1.4 Å, Rh₂ at 2.7 Å", "on_the_relaxed_bare_face": "each element's outermost atom lies at a depth of 0.0 Å for Rh and 1.3 Å for P", "bare_work_function_eV": 4.55}, "film": {"formula": "MnAl", "space_group": "P4/mmm", "lattice_lengths_A": [2.79, 2.79, 3.52], "face": "(001)", "cells_in_the_ending": 1, "outer_planes_before_relaxing": "Al, Mn at 1.8 Å", "on_the_relaxed_bare_face": "each element's outermost atom lies at a depth of 0.0 Å for Al and 1.7 Å for Mn", "note": "The lattice lengths are the unstrained crystal's, and the bare levels the strained film's.", "bare_work_function_eV": 4.38}, "fit": "2 cells of MnAl(001) on 1 of Rh₂P(100), with [1-10] along [011], in 15.1 Å² and 31 atoms; the film is strained by −1.5% and −1.5% in the plane and +1.6% along its normal", "values": {"work_of_separation_J_per_m2": 6.19, "shortest_distance_across_A": 2.5, "contact_potential_eV": -0.17}, "standard_errors": {}, "definitions": {"work_of_separation_J_per_m2": "The energy to part the interface into two relaxed slabs, with the film still strained.", "shortest_distance_across_A": "The shortest distance between an atom of the substrate and one of the film.", "contact_potential_eV": "The film's work function less the substrate's, on the bare faces that join."}, "search": ["the learned potential PET-MAD, with D3's dispersion, relaxed 32 placings of 4 pairs of endings, and has a work of separation of 6.67 J/m² for this one", "Rh₂P ends, before relaxing and in one cell of its face, in Rh₂, P at 1.4 Å, Rh₂ at 2.7 Å", "MnAl ends, before relaxing and in one cell of its face, in Al, Mn at 1.8 Å", "the potential has no spin, and was given Cr in place of Mn", "in the search, magnetic MnAl kept its bulk's structure throughout"], "other_endings": ["in the same DFT with MnAl ending in Mn, Al at 1.8 Å, which ranks 0.92 J/m² behind: contact potential −0.69 eV and work of separation 5.29 J/m², with a bare work function of 3.85 eV for MnAl and Mn–Rh nearest across (its joined cell's furthest atom, of Mn, moved 0.22 Å)"], "bonding": "shortest distance across 2.50 Å (Al–Rh, the film's atom first); contacts within 1.17 times their covalent radii and 0.7 Å of both atoms' shortest: Al–Rh 52.9 per nm² at 2.50–2.57 Å", "magnetism": ["bulk MnAl is antiferromagnetic, with 3.1 µB on Mn, which came lowest from 6 collinear starts in VASP's r²SCAN before it was relaxed, by 30 meV for each magnetic atom; longer and non-collinear orders weren't tried, and the real crystal's may differ", "in our DFT code's spheres, which differ from VASP's, its magnetic atoms nearest the interface have 2.9 µB on Mn, against 2.9 µB on Mn at the bare face; inside the slab they have 3.1 µB on Mn", "MnAl's cells are counted as magnetic ones, and its slab's moments needn't cancel", "with spins started as in the bulk, the joined cell has 2.6 µB, and its parts 2.1"], "moments_of_the_structures_atoms_bohr_magnetons": [-0.0, -0.0, -0.0, -0.0, -0.0, -0.0, -0.0, -0.0, -0.0, 0.0, -0.01, -0.01, 0.0, 0.02, 0.02, 3.77, -0.01, -3.04, 0.0, 3.08, -0.0, -2.93, 0.07, 3.77, -0.01, -3.04, 0.0, 3.08, -0.0, -2.93, 0.06], "structure": {"cell_A": [[3.888, 0.0, 0.0], [0.0, 3.888, 0.0], [0.0, 0.0, 40.32]], "symbols": "P Rh Rh P Rh Rh P Rh Rh P Rh Rh P Rh Rh Mn Al Mn Al Mn Al Mn Al Mn Al Mn Al Mn Al Mn Al", "substrate_atoms": 15, "positions_from_the_learned_potential_A": [[1.94, 1.94, 7.0], [0.0, 1.94, 8.21], [1.95, 0.0, 8.21], [0.0, 0.0, 9.59], [1.94, 3.89, 10.96], [3.89, 1.94, 10.96], [1.94, 1.94, 12.32], [-0.0, 1.94, 13.69], [1.94, -0.0, 13.69], [3.89, 3.89, 15.05], [1.94, 3.88, 16.42], [3.89, 1.94, 16.42], [1.94, 1.94, 17.77], [3.88, 1.93, 19.16], [1.94, 3.88, 19.16], [1.94, 3.88, 33.32], [1.94, 1.93, 31.53], [1.94, 3.88, 29.74], [1.94, 1.93, 27.95], [1.94, 3.88, 26.16], [1.94, 1.93, 24.37], [1.94, 3.88, 22.59], [1.94, 1.93, 20.8], [3.88, 1.93, 33.32], [3.88, 3.88, 31.53], [3.88, 1.93, 29.74], [3.88, 3.88, 27.95], [3.88, 1.93, 26.16], [3.88, 3.88, 24.37], [3.88, 1.93, 22.59], [3.88, 3.88, 20.8]], "relaxed_positions_A": [[1.94, 1.94, 7.0], [0.0, 1.94, 8.21], [1.95, 0.0, 8.21], [0.0, 0.0, 9.59], [1.94, 3.89, 10.96], [3.89, 1.94, 10.96], [1.94, 1.94, 12.32], [0.0, 1.94, 13.69], [1.94, 0.0, 13.69], [3.89, 3.89, 15.05], [1.94, 3.88, 16.43], [3.89, 1.94, 16.43], [1.94, 1.94, 17.77], [3.89, 1.94, 19.17], [1.94, 3.88, 19.17], [1.94, 3.88, 33.34], [1.94, 1.93, 31.55], [1.94, 3.88, 29.76], [1.94, 1.93, 27.97], [1.94, 3.88, 26.18], [1.94, 1.93, 24.38], [1.94, 3.88, 22.59], [1.94, 1.94, 20.86], [3.88, 1.93, 33.34], [3.88, 3.88, 31.55], [3.88, 1.93, 29.76], [3.88, 3.88, 27.97], [3.88, 1.93, 26.18], [3.88, 3.88, 24.38], [3.88, 1.94, 22.59], [3.88, 3.88, 20.75]], "largest_force_eV_per_A": 0.026}, "notes_on_the_results": {"warnings": ["The MnAl that is made as a ferromagnet has extra Mn (Fang et al., Sci. Rep. 8, 2525), which this crystal lacks."]}, "run_times": ["structure search with the learned potential PET-MAD and D3 (31 atoms): 62 s on 16 vCPUs (Intel Xeon).", "r²SCAN+rVV10 relaxation of a slab in our DFT code, 5 runs (15 to 31 atoms): 28 to 431 s each on 16 vCPUs (Intel Xeon).", "r²SCAN+rVV10 single point of a slab in our DFT code, 5 runs (15 to 31 atoms): 16 to 227 s each on 16 vCPUs (Intel Xeon)."]}